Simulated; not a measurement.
{"formula": "MgHfO3", "space_group": "R3c", "property": "barrier to an ion's migration", "of": {"ion": "Mg", "charge": 2, "mechanism": "interstitial", "path": "the easiest"}, "method": {"name": "r²SCAN in a supercell, on paths from nudged elastic bands in the learned potential PET-MAD", "program": "The DFT code, with UPET 0.3.1 and ASE 3.30 for the paths", "known_error": "For insulators' own interstitials we have compared only four barriers with measurements, and plain r²SCAN was 0.2 to 0.4 eV too low for F in three fluorites, and 0.06 for Ag in AgBr; the highest of those barriers is about 1.0 eV."}, "notes": ["The barrier is the least energy, above the lowest form of one isolated interstitial, at which the hops that were found join into an endless path. The energy to make the interstitial, its binding to other defects, and zero-point motion are left out.", "The supercell has 80 atoms and repeats every 10.5 Å, with the crystal's lattice held. The interstitial is made by adding Mg²⁺, against a uniform background charge, so no polaron goes with it.", "The potential's own figures, the hops' lengths and the size corrections come from structures that the learned potential PET-MAD relaxed and DFT didn't. The potential was trained on r²SCAN, and has no notion of charge.", "Each energy has its own size correction, for the strain between the defect and its periodic copies, which the potential finds in a cell of 320 atoms.", "The search follows a limited number of forms and hops, and can miss a lower path.", "Fixed settings of the search for hops, unless a run says otherwise: BFGS relaxes the defect's forms to 0.015 eV/Å or for 150 steps, whichever comes first. Each hop is first relaxed halfway along, in up to 5 of the roomiest ways past the atoms in between. Only hops that may bear on a barrier, and a few more, get a band, by one of those ways. Another way gets one only if its middle lies below that band's top, so a lower way can be missed. A band starts with 5 to 9 images between its ends, and has springs of 1 eV/Å² and the improved tangent. FIRE moves it to 0.3 eV/Å or for 25 steps, and then, with its top image climbing and looser limits for the others, to 0.04 eV/Å or for 80 steps. A band that passes a resting place is split there. A top image that hasn't settled is then moved on its own, by BFGS. A hop is given up if its ends relax to other places, if over 0.12 eV/Å is left on its top image, or if an atom jumps over 2.2 Å between images. In a larger cell BFGS relaxes each form and saddle to 0.01 eV/Å or for 110 steps, with a saddle kept from moving along its unstable mode, or along its band if none is found. It counts as lost there if its fastest atom's distance to one of its 4 nearest neighbours changes by over 0.3 Å. Any band still running 120 minutes into the search is stopped, and so is any relaxation at 180 minutes.", "Fixed settings of the denser bands in PET-MAD: up to 12 hops that still have no saddle, and may decide the easiest path or the barrier that was asked for, get such bands from two starts, and keep the lower. Those have 7 to 35 images between their ends, whatever number the run has set, and springs of 5 eV/Å². FIRE moves them whole for up to 250 steps, and only then do their top images climb, by BFGS. They are given up 220 minutes into the search, and in this potential the search's other two limits on time are 180 minutes longer than usual.", "Fixed settings of DFT's correction of a hop: it takes up to 10 quasi-Newton steps, which start from the potential's force constants and move no atom over 0.2 Å. They end once the next is predicted to change the energy by under 0.02 eV, or 0.06 after the last that is allowed, and that change is added. A saddle whose first forces reach 0.15 eV/Å (rms) is also tested by a step off it, if any step is left.", "The values leave out spin–orbit coupling.", "The remaining notes are on the crystal's structure and ground state.", "The gap in r²SCAN is typically 20 to 30% too narrow, by our tests."], "structure": {"cell": {"a": 5.262, "c": 14.206}, "sites": [["Mg", "6a", 0, 0, 0], ["Hf", "6a", 0, 0, 0.2106], ["O", "18b", 0.0345, 0.3618, 0.2739]], "relaxed_in": "r²SCAN", "starting_structure": "a calculated one, made by putting other elements into a structure from the Materials Project or the Crystallography Open Database and relaxing it with the learned potential PET-OMat"}, "values": {"barrier_eV": 2.02, "path_crosses_the_crystal": "in all three directions", "hops_calculated_in_DFT": [{"between": "two like interstitial sites", "atoms_move_by_Å": [3.07, 1.93], "saddle_above_the_lowest_form_eV": 2.02}], "neighbours_of_the_ion_that_moves_farthest": {"at_the_limiting_saddle": "3 O at 1.82 to 2.05 Å, 2 more O at 2.28 to 2.57 Å and 4 Hf at 2.65 to 2.98 Å", "nearest_other_atom_there": "Mg at 2.64 Å", "nearest_O_there_had_they_not_moved": "1.39 to 2.22 Å"}, "size_correction_in_the_barrier_eV": -0.01, "by_the_learned_potential_alone": {"barrier_eV": 1.96, "energies_along_the_limiting_hop_without_size_correction_eV": [0.0, 0.45, 0.69, 1.2, 1.75, 1.97, 1.6, 0.68, 0.0], "limiting_hop_bows_by_Å": 0.2}}, "ground_state": {"method": "r²SCAN", "program": "dft", "energy_above_hull_meV_per_atom": 32, "magnetic_order": "none"}, "notes_on_the_results": {"notes": ["As the potential relaxes it, without DFT, the interstitial is at (0.33, 0.67, 0.53), with 6 O at 2.03 to 2.07 Å, 1 Hf at 2.56 Å and 1 Mg at 2.36 Å.", "On the potential's interstitial and saddle, r²SCAN found forces of 0.11 eV/Å (rms). Relaxing them in r²SCAN moved atoms by up to 0.06 Å. That took 1 step for the interstitial and 1 step for the saddle.", "Of 5 candidate hops, the potential has a finished band for 2. The search dropped 1 of the 5 beforehand, for lying over about 5 eV halfway or for sliding to another resting place. Those with no finished band include one in which 2 atoms move, by 3.07 and 3.07 Å, whose roughly relaxed middle lies at 3.18 eV.", "In the supercell the potential has 1.97 eV for the saddle that limits its own easiest path, and on the same structures, with no atom moved, a second potential, PET-OMat, has 2.01 eV."]}, "run_times": {"this_property": ["The learned potential PET-MAD, relaxations and nudged elastic bands for an interstitial's hops, then single points of the smaller cell in PET-OMat (81 atoms, at least 2 paths, minima and saddles relaxed again with 321 atoms): 20 min on 16 vCPUs (AMD EPYC).", "The learned potential PET-MAD, finite-difference Hessian to precondition DFT's steps, 2 runs (81 atoms): 1.7 min each on 4 vCPUs (AMD EPYC).", "r²SCAN single point, 4 runs (81 atoms, 1 k-point, charged cell): 20 to 30 s each on 4 vCPUs (AMD EPYC), summing to 99 s.", "Together these used 5.6 vCPU-hours."]}}